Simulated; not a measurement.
{"series": "Capture at the (-1/-2) level of Sn_In in crystalline InGaZnO₄, with Ga and Zn ordered in rows, alone and with a neighbouring defect", "what_changes": "the neighbour", "about": "These values are gathered from the members' own records, and the series may have further members that aren't given here. A pair of members is compared in the methods that have both. The methods disagree on it if two put it in opposite orders, each by more than any stated margin, and it's otherwise too close to tell if one is within that margin. Signs are counted likewise. A percentage is null where the mean size is within the margin. Agreement between methods doesn't show that they're right.", "quantities": [{"quantity": "the level above the valence band, in eV", "methods_and_checks": ["DFT, in supercells of 120 to 224 sites, with the screened hybrid HSE06, r²SCAN with 1/ε∞ of exact exchange (DD-r²SCAN), the middle-range hybrid HISS and plain r²SCAN. Each has its own band edges and its own curves, along the line between the two charges' minima. A small v is a vacancy. HSE06's levels passed their lab check, missing 55 measured ones, mostly in Si, Ge and GaN, by 0.13 eV on average (10% of the gap), while HISS's and r²SCAN's failed it. HSE06's differences within a host missed by 0.14 eV, nearly their own mean size, its only three in oxides were about 0.4 eV too shallow, and no gate oxide or silicon nitride was checked."], "members": [{"member": "Sn_In–v_Ga", "note": "It lies on site 2 of In's 2 kinds (6 O at a mean 2.19 Å in the crystal). Its own record has further notes.", "HSE06": 1.35, "DD-r²SCAN": 2.03, "HISS": 1.93, "r²SCAN": 0.7}, {"member": "Sn_In–v_In", "note": "It lies on site 1 of In's 2 kinds (6 O at a mean 2.19 Å in the crystal) and site 2 of In's 2 kinds (6 O at a mean 2.19 Å in the crystal).", "HSE06": 1.25, "DD-r²SCAN": 1.93, "HISS": 1.84, "r²SCAN": 0.44}], "agreement": {"margin": 0.03, "all methods": {"on_each_member's_sign": {"agree": 2, "disagree": 0}, "on_each_pair's_order": {"agree": 1, "disagree": 0}}, "DD-r²SCAN against HSE06": {"on_each_member's_sign": {"agree": 2, "disagree": 0}, "on_each_pair's_order": {"agree": 1, "disagree": 0}, "mean_difference": 0.68, "mean_absolute_difference_as_percent_of_the_mean_size": 52.3, "mean_absolute_difference_in_changes_between_members_as_percent_of_their_mean_size": 0.0}, "HISS against HSE06": {"on_each_member's_sign": {"agree": 2, "disagree": 0}, "on_each_pair's_order": {"agree": 1, "disagree": 0}, "mean_difference": 0.585, "mean_absolute_difference_as_percent_of_the_mean_size": 45.0, "mean_absolute_difference_in_changes_between_members_as_percent_of_their_mean_size": 10.0}, "r²SCAN against HSE06": {"on_each_member's_sign": {"agree": 2, "disagree": 0}, "on_each_pair's_order": {"agree": 1, "disagree": 0}, "mean_difference": -0.73, "mean_absolute_difference_as_percent_of_the_mean_size": 56.2, "mean_absolute_difference_in_changes_between_members_as_percent_of_their_mean_size": 160.0}}}, {"quantity": "the mean of the two charges' relaxation energies, in eV", "methods_and_checks": ["DFT, in supercells of 120 to 224 sites, with the screened hybrid HSE06, r²SCAN with 1/ε∞ of exact exchange (DD-r²SCAN), the middle-range hybrid HISS and plain r²SCAN. Each has its own band edges and its own curves, along the line between the two charges' minima. A small v is a vacancy. These missed their lab check: 20 in HSE06, mostly in GaN, were too large by 0.17 eV on average (53% of their mean), as an offset and not a factor, though changes within a host were good to 28%."], "members": [{"member": "Sn_In–v_Ga", "note": "It lies on site 2 of In's 2 kinds (6 O at a mean 2.19 Å in the crystal). Its own record has further notes.", "HSE06": 1.04, "DD-r²SCAN": 1.26, "HISS": 1.37, "r²SCAN": 0.43}, {"member": "Sn_In–v_In", "note": "It lies on site 1 of In's 2 kinds (6 O at a mean 2.19 Å in the crystal) and site 2 of In's 2 kinds (6 O at a mean 2.19 Å in the crystal). HSE06's and r²SCAN's rest on an extended curve.", "HSE06": 1.12, "DD-r²SCAN": 1.24, "HISS": 1.33, "r²SCAN": 0.46}], "agreement": {"margin": 0.03, "all methods": {"on_each_member's_sign": {"agree": 2, "disagree": 0}, "on_each_pair's_order": {"agree": 0, "disagree": 1}}, "DD-r²SCAN against HSE06": {"on_each_member's_sign": {"agree": 2, "disagree": 0}, "on_each_pair's_order": {"agree": 0, "disagree": 0, "too_close_to_tell": 1}, "mean_difference": 0.17, "mean_absolute_difference_as_percent_of_the_mean_size": 15.7, "mean_absolute_difference_in_changes_between_members_as_percent_of_their_mean_size": 125.0}, "HISS against HSE06": {"on_each_member's_sign": {"agree": 2, "disagree": 0}, "on_each_pair's_order": {"agree": 0, "disagree": 1}, "mean_difference": 0.27, "mean_absolute_difference_as_percent_of_the_mean_size": 25.0, "mean_absolute_difference_in_changes_between_members_as_percent_of_their_mean_size": 150.0}, "r²SCAN against HSE06": {"on_each_member's_sign": {"agree": 2, "disagree": 0}, "on_each_pair's_order": {"agree": 0, "disagree": 0, "too_close_to_tell": 1}, "mean_difference": -0.635, "mean_absolute_difference_as_percent_of_the_mean_size": 58.8, "mean_absolute_difference_in_changes_between_members_as_percent_of_their_mean_size": 62.5}}}, {"quantity": "the classical barrier to capturing an electron, in eV, where the level is in the gap and the curves give one under 2.5", "methods_and_checks": ["DFT, in supercells of 120 to 224 sites, with the screened hybrid HSE06, r²SCAN with 1/ε∞ of exact exchange (DD-r²SCAN), the middle-range hybrid HISS and plain r²SCAN. Each has its own band edges and its own curves, along the line between the two charges' minima. A small v is a vacancy. These missed their lab check: half of 16 in HSE06 were 0.12 to 2.3 eV where the measured activation energy is under 0.09, so a high one doesn't show that the real capture is slow."], "members": [{"member": "Sn_In–v_Ga", "note": "It lies on site 2 of In's 2 kinds (6 O at a mean 2.19 Å in the crystal). Its own record has further notes.", "HSE06": 0.03, "DD-r²SCAN": 0.08, "HISS": 0.06}, {"member": "Sn_In–v_In", "note": "It lies on site 1 of In's 2 kinds (6 O at a mean 2.19 Å in the crystal) and site 2 of In's 2 kinds (6 O at a mean 2.19 Å in the crystal).", "HSE06": 0.06}]}, {"quantity": "the classical barrier to capturing a hole, in eV, where the level is in the gap and the curves give one under 2.5", "methods_and_checks": ["DFT, in supercells of 120 to 224 sites, with the screened hybrid HSE06, r²SCAN with 1/ε∞ of exact exchange (DD-r²SCAN), the middle-range hybrid HISS and plain r²SCAN. Each has its own band edges and its own curves, along the line between the two charges' minima. A small v is a vacancy. These missed their lab check: half of 16 in HSE06 were 0.12 to 2.3 eV where the measured activation energy is under 0.09, so a high one doesn't show that the real capture is slow."], "members": [{"member": "Sn_In–v_Ga", "note": "It lies on site 2 of In's 2 kinds (6 O at a mean 2.19 Å in the crystal). Its own record has further notes. HSE06's, DD-r²SCAN's, HISS's and r²SCAN's rest on an extended curve.", "HSE06": 0.05, "r²SCAN": 0.06}, {"member": "Sn_In–v_In", "note": "It lies on site 1 of In's 2 kinds (6 O at a mean 2.19 Å in the crystal) and site 2 of In's 2 kinds (6 O at a mean 2.19 Å in the crystal). HSE06's, DD-r²SCAN's, HISS's and r²SCAN's rest on an extended curve.", "HSE06": 0.01, "HISS": 0.07, "r²SCAN": 0.0}]}]}